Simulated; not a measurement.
{"formula": "SrCa2BiN", "space_group": "P4/mmm", "property": "point defect", "of": {"defect": "Bi on N's site"}, "method": {"name": "HSE06 supercell at one k-point, with the atoms held where r²SCAN+rVV10 left them after a search in PBEsol, and corrected for its size", "program": "VASP 6.6.1, with our DFT code for the band gap and the permittivities, and pydefect 0.10.1 for the correction"}, "notes": ["An electron that might trap itself beside it wasn't sought. Only the nearest neighbours are listed, so longer bonds may be left out.", "The remaining notes are on the crystal's structure and ground state.", "The ground state's two gaps alone don't show whether spin–orbit coupling has inverted the bands.", "Without spin–orbit coupling, the gap in r²SCAN+rVV10 of a compound of Pb, Bi or Po can be far wider than the real one, as it is in PbTe and Bi₂Te₃.", "With spin–orbit coupling a gap in r²SCAN+rVV10 is usually too narrow, unless the bands are inverted, so it needn't be nearer the real one than the gap without."], "caution": "Some of these results are doubtful; see the notes after them.", "values": {"host_band_gap_eV": 0.83}, "structure": {"cell": {"a": 4.905, "c": 5.155}, "sites": [["Sr", "1a", 0, 0, 0], ["Ca", "2e", 0, 0.5, 0.5], ["Bi", "1c", 0.5, 0.5, 0], ["N", "1b", 0, 0, 0.5]], "relaxed_in": "r²SCAN+rVV10", "starting_structure": "a calculated one from the Alexandria database"}, "ground_state": {"method": "r²SCAN+rVV10", "program": "our DFT code", "energy_above_hull_meV_per_atom": 20, "magnetic_order": "none"}, "notes_on_the_results": {"notes": ["Charges from +2 to −2 were calculated, in a supercell of 50 atoms whose images lie 11.1 Å apart. There, at one mean-value k-point, away from Γ, VASP relaxed 15 defect structures with PBEsol, and then, with r²SCAN+rVV10, the best at each charge that the defect held. A relaxation stops, often at its first step in the second functional, once it is predicted to gain under 4 meV more in the first or 8 meV in the second, and that gain is counted. One that runs out of steps may have up to 50 meV left. The size correction (after Kumagai and Oba) uses a static permittivity of 24 to 31 by axis, from our DFT code's perturbation theory with r²SCAN. That functional gives this crystal a direct gap of only 0.51 eV, so the permittivity is a rough one, from a coarse k-mesh that avoids the points of high symmetry.", "VASP then ran HSE06 on three of the defect's structures and on the perfect cell, with the atoms held. Those are the states that were stable in r²SCAN or might become so, and the hybrid hasn't tested any other charge. The valence-band top is the perfect cell's highest level, moved by r²SCAN's step from its k-point to the true top, and the gap of 0.8 eV is HSE06's by our DFT code. These values leave out spin–orbit coupling, which narrows the ground state's gap by 0.30 eV.", "As the Fermi level rises through the gap, the defect's charge goes from +1 to 0. (+1/0) lies 0.10 eV above the valence-band top and 0.73 eV below the conduction-band bottom. No negative state was found to be stable in the gap.", "Counting from the valence-band top, the study from r²SCAN+rVV10's energies, in the same gap, has (+1/0) at 0.17 eV.", "At a charge of 0, it has 4 Ca at 2.79 Å and 2 Sr at 2.89 Å, where N had 4 Ca at 2.45 Å and 2 Sr at 2.58 Å. At a charge of +1, with one unpaired electron and 47% of the atoms' spin on one Bi, it has 4 Ca at 2.82 Å and 2 Sr at 2.90 Å, where N had 4 Ca at 2.45 Å and 2 Sr at 2.58 Å.", "The level (+1/0) lies so near the valence-band top that the charge +1 may not be stable."], "on_the_method": {"known_error": "This sort of defect wasn't checked systematically, but donors' levels deeper than 0.1 eV were 0.3 eV from measured ones on average, and anion vacancies' 0.5 eV."}}, "run_times": {"this_property": ["Our DFT code, r²SCAN single point, 2 runs (5 atoms): 6 s (5×5×5 k-mesh) and 8 s (320 k-points) on 4 vCPUs (AMD EPYC).", "Our DFT code, r²SCAN single point with band energies, 2 runs (5 atoms, 192 k-points): 6 s (bands at 3 k-points) and 10 s (bands at 113 k-points) on 4 vCPUs (AMD EPYC).", "Our DFT code, HSE06 single point (5 atoms, 128 k-points): 16 s on 16 vCPUs (Intel Xeon).", "Our DFT code, r²SCAN single point with band energies (5 atoms, 216 k-points, bands at 4 k-points): 5 s on 4 vCPUs (Intel Xeon).", "Our DFT code, r²SCAN DFPT permittivity and Born charges with their ground state (5 atoms, 5×5×5 k-mesh): 3.0 min on 4 vCPUs (Intel Xeon).", "Our DFT code, r²SCAN DFPT Γ-point phonons with their ground state (5 atoms, 5×5×5 k-mesh): 9.0 min on 4 vCPUs (Intel Xeon).", "pydefect, finite-size charge corrections, 17 runs: 2 to 3 s each on 4 vCPUs (AMD EPYC), summing to 42 s.", "Its runs, timed or not, include those on the perfect crystal, and the semilocal search for the defect's structures."]}}